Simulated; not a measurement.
{"formula": "TaNi5", "space_group": "F-43m", "property": "relaxed structure and formation energy", "method": {"name": "r²SCAN", "program": "dft", "known_error": "On alloys and other crystals with few anions or none in our tests, it missed measured formation enthalpies by 0.05 eV per atom and volumes by 1.5% on average. Its competing phases and elements may have used any of our builds. Put on one zero, their energies agreed within 0.13 meV per atom in nine of ten, but about one magnetic run in fifty ended in another state."}, "notes": ["A learned potential took the relaxation's first steps, and DFT finished it. No distortion of lower symmetry was looked for, except any that an order of spins or orbitals brings, so the crystal may be unstable against one.", "The values with spin–orbit coupling rest on a further run, with no atom moved. All the others leave it out.", "The hull is built from a list of measured and predicted phases of these elements, in the same method. Most of those were relaxed by a learned potential and then loosely by DFT, which in a few left the potential's cell as it was.", "In our tests the cohesive energies of 22 transition metals missed by 0.4 eV per atom on average, and a compound carries its elements' errors in proportion.", "The states at the Fermi level are averaged over about 0.1 eV.", "A label such as Ni1 counts that element's sites, in the structure's order.", "The formation energy is relative to bcc Ta and ferromagnetic fcc Ni."], "values": {"formation_energy_eV_per_atom": -0.208, "energy_above_hull_meV_per_atom": 20, "cohesive_energy_eV_per_atom": 5.41, "band_gap_eV": 0.0, "states_at_fermi_level_per_eV_per_atom": 0.68, "unenhanced_sommerfeld_coefficient_mJ_per_K2_per_mol_of_atoms": 1.61, "density_g_per_cm3": 11.37, "volume_Å3_per_atom": 11.55, "magnetic_order": "none", "formation_energy_with_spin_orbit_eV_per_atom": -0.208, "band_gap_with_spin_orbit_eV": 0.0, "states_at_fermi_level_with_spin_orbit_per_eV_per_atom": 0.69, "dimensions_of_bonding": 3, "is_polar": false, "nearest_neighbours_Å": {"Ni–Ni": 2.29, "Ta–Ni": 2.7}, "neighbours": {"Ta": "16 Ni (12 at 2.70 and 4 at 2.82 Å)", "Ni1": "12 Ni at 2.70 Å and 4 Ta at 2.82 Å", "Ni2": "9 Ni (3 at 2.29, 3 at 2.32 and 3 at 2.70 Å) and 3 Ta at 2.70 Å [icosahedron]"}, "lowest_mixture_of_other_formulas": [{"formula": "TaNi3", "space_group": "I4/mmm", "share_of_atoms": 0.667, "formation_energy_eV_per_atom": -0.341, "structure_is_from": "the Materials Project"}, {"formula": "Ni", "share_of_atoms": 0.333}], "energy_above_that_mixture_meV_per_atom": 20}, "structure": {"cell": {"a": 6.519}, "sites": [["Ta", "4a", 0, 0, 0], ["Ni", "4c", 0.25, 0.25, 0.25], ["Ni", "16e", 0.6243, 0.6243, 0.6243]], "relaxed_in": "r²SCAN", "before_relaxation": {"source": "a calculated one from the Alexandria database", "space_group": "F-43m", "cell": {"a": 6.594}, "sites": [["Ta", "4a", 0, 0, 0], ["Ni", "4c", 0.25, 0.25, 0.25], ["Ni", "16e", 0.6244, 0.6244, 0.6244]]}}, "notes_on_the_results": {"notes": ["Another structure of this formula, one from Alexandria in space group Cmmm, lies 8 meV per atom above the crystal.", "Weak moments appear on a coarse mesh of k-points, but not on the finest."]}, "run_times": {"relaxation_and_ground_state": ["The learned potential PET-OMat, first guess at the structure, which DFT may not use (6 atoms): 5 s on 4 vCPUs (AMD EPYC).", "r²SCAN single point, 13 runs: from 6 s (6 atoms, 11×11×11 k-mesh) to 74 s (12 atoms, 256 k-points, spin-polarised, light settings) on 4 vCPUs (Intel Xeon), summing to 6.9 min.", "r²SCAN relaxation (6 atoms, 8×8×8 k-mesh, spin-polarised, 5 steps): 28 s on 4 vCPUs (Intel Xeon).", "r²SCAN single point with band energies (6 atoms, 9×9×9 k-mesh, bands at 108 k-points): 8 s on 4 vCPUs (AMD EPYC).", "r²SCAN single point with density of states (6 atoms, 7×7×7 k-mesh, 14×14×14 k-mesh for the density of states): 11 s on 4 vCPUs (Intel Xeon).", "r²SCAN+SOC single point with density of states (6 atoms, 7×7×7 k-mesh, 14×14×14 k-mesh for the density of states): 9 s on 16 vCPUs (Intel Xeon).", "Together these used 33 vCPU-minutes."]}}